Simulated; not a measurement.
{"formula": "DyCuGe", "space_group": "P6_3mc", "property": "Seebeck coefficient against doping and temperature", "of": {"carriers": "holes"}, "method": {"name": "Boltzmann equation at a constant relaxation time, on r²SCAN's bands with spin–orbit coupling", "program": "VASP 6.6.1 and BoltzTraP2 26.3.1", "known_error": "In our tests on six undoped semimetals at 300 K, it had the wrong sign in four, and missed the measured coefficients by 9 to 177 μV/K. In later tests with our DFT code on ScAs and WSi₂, whose bands overlap by over 1 eV, it had the right signs, and missed their small coefficients by up to 7 μV/K. Our only test on a doped crystal whose bands overlap by over 0.1 eV in r²SCAN was Cu₃SbSe₄, which is really a semiconductor, and there it missed measured coefficients by up to 340 μV/K."}, "notes": ["The bands are VASP's, with its own PAW files, since our DFT code can't give spin–orbit coupling with the PAW files that we made to hold 4f in the core. So their gap without the coupling can differ from the ground state's.", "Each mass is that of one parabolic band with as many holes and the same conductivity or Seebeck coefficient. Those are of the holes alone, and count the undoped crystal's own among them.", "The values without an axis are for grains of all orientations side by side.", "While one sign of carrier conducts, the coefficient depends on how the relaxation time changes with energy, and not on its length. The second set of values has scattering in proportion to the density of states, which in doped crystals missed measurements by more, nearly always falling short, and sometimes had the wrong sign. Among undoped semimetals it had the measured sign in CoSi, NbP, NbAs, TaAs and ScAs, but on r²SCAN's bands not in Fe₂VAl.", "Doping only moves the Fermi level in the static crystal's bands, which is crude at 10²¹ per cm³. Phonon drag and polarons are left out, and whether the crystal can be so doped or so heated isn't calculated.", "The remaining notes are on the crystal's structure and ground state.", "Dy is calculated as trivalent, with its 4f electrons held in the core, so their moment and levels are left out. Its PAW file is pslibrary's, regenerated with an added f projector that was set by agreement with VASP."], "caution": "Some of these results are doubtful; see the notes after them.", "values": {"net_doping_per_cm3": [1e+18, 1e+19, 1e+20, 1e+21], "seebeck_coefficient_microvolt_per_K": {"300 K": [-17, -17, -17, 5], "600 K": [-27, -27, -26, 8], "900 K": [-29, -29, -27, 8]}, "seebeck_coefficient_with_scattering_by_density_of_states_microvolt_per_K": {"300 K": [3, 3, 4, 27], "600 K": [18, 18, 19, 29], "900 K": [33, 33, 33, 30]}, "seebeck_coefficient_by_axis_microvolt_per_K": {"a": {"300 K": [-21, -21, -21, 1], "600 K": [-34, -34, -33, 0], "900 K": [-36, -36, -35, -1]}, "c": {"300 K": [8, 8, 9, 20], "600 K": [13, 13, 16, 36], "900 K": [11, 11, 15, 44]}}, "conductivity_over_relaxation_time_1e18_per_ohm_m_s": {"300 K": [96, 96, 94, 79], "600 K": [98, 98, 96, 86], "900 K": [100, 100, 99, 94]}, "conductivity_over_relaxation_time_by_axis_1e18_per_ohm_m_s": {"a": {"300 K": [130, 120, 120, 93], "600 K": [130, 130, 120, 100], "900 K": [130, 130, 130, 110]}, "c": {"300 K": [39, 39, 39, 52], "600 K": [41, 42, 42, 55], "900 K": [47, 47, 48, 59]}}, "undoped_seebeck_coefficient_microvolt_per_K": {"300 K": -17, "600 K": -27, "900 K": -29}, "undoped_seebeck_coefficient_with_scattering_by_density_of_states_microvolt_per_K": {"300 K": 3, "600 K": 18, "900 K": 33}, "undoped_seebeck_coefficient_by_axis_microvolt_per_K": {"a": {"300 K": -21, "600 K": -34, "900 K": -36}, "c": {"300 K": 8, "600 K": 13, "900 K": 11}}, "undoped_conductivity_over_relaxation_time_1e18_per_ohm_m_s": {"300 K": 96, "600 K": 98, "900 K": 100}, "undoped_conductivity_over_relaxation_time_by_axis_1e18_per_ohm_m_s": {"a": {"300 K": 130, "600 K": 130, "900 K": 130}, "c": {"300 K": 39, "600 K": 41, "900 K": 47}}, "undoped_carriers_of_each_sign_per_cm3": {"300 K": 5.8e+20, "600 K": 6.4e+20, "900 K": 7.3e+20}, "fermi_level_below_the_valence_band_top_eV": {"300 K": [0.91, 0.91, 0.92, 1.06], "600 K": [0.92, 0.92, 0.93, 1.07], "900 K": [0.94, 0.94, 0.95, 1.08]}, "conductivity_mass_in_electron_masses": {"300 K": [0.31, 0.31, 0.32, 0.4], "600 K": [0.33, 0.33, 0.33, 0.41], "900 K": [0.35, 0.35, 0.35, 0.42]}, "seebeck_mass_in_electron_masses": {"300 K": [0.33, 0.33, 0.36, 0.62], "600 K": [0.37, 0.37, 0.39, 0.61], "900 K": [0.42, 0.42, 0.44, 0.6]}, "highest_power_factor_over_relaxation_time_1e10_W_per_m_K2_s": {"300 K": 0.2, "600 K": 0.51, "900 K": 0.65}, "doping_at_that_power_factor_per_cm3": {"300 K": 1e+21, "600 K": 1e+21, "900 K": 1e+21}, "seebeck_coefficient_at_that_power_factor_microvolt_per_K": {"300 K": 5, "600 K": 8, "900 K": 8}, "overlap_of_these_bands_eV": 1.08}, "structure": {"cell": {"a": 4.212, "c": 7.305}, "sites": [["Dy", "2a", 0, 0, 0], ["Cu", "2b", "1/3", "2/3", 0.2231], ["Ge", "2b", "1/3", "2/3", 0.7708]], "relaxed_in": "r²SCAN", "starting_structure": "a calculated one from the Materials Project"}, "ground_state": {"method": "r²SCAN", "program": "our DFT code", "energy_above_hull_meV_per_atom": 0, "magnetic_order_without_4f_moments": "none"}, "notes_on_the_results": {"notes": ["The undoped crystal's own electrons and holes change the coefficient by 10 μV/K or more up to 10²¹ per cm³ at 300 K, up to 10²¹ at 600 K and up to 10²¹ at 900 K, and the second set's often at heavier doping and lower temperature too. Those values, of which some even have their sign reversed, hang on the overlap, and on giving electrons and holes the same relaxation time. r²SCAN can close a real gap. In our DFT code and without spin–orbit coupling, HSE06 gives these bands no gap.", "The bands have an overlap of 1.08 eV, against an overlap of 1.08 eV without spin–orbit coupling. A narrow gap or an overlap can change much with the method, and these results with it. The 4f electrons of Dy are held in the core. That leaves out their moments, which would scatter the carriers, and their levels, which may lie in the gap and trap them.", "Within 0.3 eV of their top, the valence bands have maxima at a point near k = (0, 0, 0.1) (2 valleys) and at Γ (one valley, 0.15 eV lower). Here k is in the reciprocal axes of the conventional cell. Valleys with a barrier of under 15 meV between them count as one.", "BoltzTraP2 interpolated the bands from 716 k-points that symmetry leaves distinct, and misses further points in and around the overlap by about 4 meV.", "If the real crystal has a gap, even HSE06 may leave it too narrow or closed, since the structure was relaxed without one, which can move the bonds that set it.", "The undoped values hang on the overlap, and the coefficient above all on the assumption that electrons and holes have the same relaxation time. At 300, 600 and 900 K the two sets disagree even in its sign, so the bands alone don't settle it.", "The highest power factor is sought among the dopings of 10¹⁷ to 10²¹ per cm³ that give the coefficient the carriers' own sign, and leave the Fermi level within 0.5 eV of the overlap. At 300, 600 and 900 K it is still rising at one of those limits. At 300, 600 and 900 K its coefficient is under 100 μV/K in size, so the carriers' own conduction of heat would leave a poor thermoelectric."]}, "run_times": {"this_property": ["VASP, r²SCAN single point, 2 runs (6 atoms): 25 s (75 k-points, light settings) and 99 s (600 k-points) on 4 vCPUs (AMD EPYC).", "VASP, r²SCAN single point with band energies (6 atoms, 600 k-points, bands at 125 k-points): 2.2 min on 16 vCPUs (Intel Xeon).", "VASP, r²SCAN+SOC single point with band energies, 4 runs (6 atoms, 600 k-points): from 14 min (bands at 36 k-points) to 33 min (bands at 248 k-points) on 16 vCPUs, summing to 1.7 h.", "BoltzTraP2, band interpolation and Boltzmann transport (6 atoms, 22 bands, 716 irreducible k-points): 51 s on 4 vCPUs (AMD EPYC).", "BoltzTraP2, band interpolation and search for valleys (6 atoms, 22 bands, 716 irreducible k-points): 40 s on 4 vCPUs (AMD EPYC).", "Together these used 28 vCPU-hours."]}}